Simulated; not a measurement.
{"title": "SiH₃CH₃(g) → SiH₂CH₃* + H*, at the two atoms of one dimer (bare Ge and bare Ge) on Ge(001)-2×1", "sort": "dissociative adsorption", "process": "epitaxy on Ge from the vapour, or its doping, pretreatment or contamination", "equation": "SiH₃CH₃(g) → SiH₂CH₃* + H*", "surface": "Ge(001)-2×1: rows of dimers, eight to a cell. It is clean. The site is the two atoms of one dimer (Ge and Ge), which are bare. In the equation, * marks a group on the surface.", "molecules": ["methylsilane"], "series": [{"series": "dissociative adsorption, as the crystal changes (reaction: SiH₃CH₃(g) → SiH₂CH₃* + H*; face: (001)-2×1; cover of the other sites: none; site: the two atoms of one dimer)", "what_changes": "the crystal", "here": "Ge, at the two atoms of one dimer (bare Ge and bare Ge)"}, {"series": "dissociative adsorption, as the reaction changes (crystal: Ge; face: (001)-2×1; cover of the other sites: none; at the two atoms of one dimer (bare Ge and bare Ge))", "what_changes": "the reaction", "here": "SiH₃CH₃(g) → SiH₂CH₃* + H*"}, {"series": "dissociative adsorption, as the crystal changes (reaction: SiH₃CH₃(g) → SiH₂CH₃* + H*; face: (001)-2×1; cover of the other sites: none; strain: that of growth on Ge; at the two atoms of one dimer (bare Ge and bare Ge))", "what_changes": "the crystal", "here": "Ge"}, {"series": "dissociative adsorption, as the face changes (reaction: SiH₃CH₃(g) → SiH₂CH₃* + H*; crystal: Ge; cover of the other sites: none)", "what_changes": "the face", "here": "(001)-2×1, at the two atoms of one dimer (bare Ge and bare Ge)"}, {"series": "dissociative adsorption, as the cover of the other sites changes (reaction: SiH₃CH₃(g) → SiH₂CH₃* + H*; crystal: Ge; face: (001)-2×1; at the two atoms of one dimer (bare Ge and bare Ge))", "what_changes": "the cover of the other sites", "here": "none"}, {"series": "dissociative adsorption, as the site changes (reaction: SiH₃CH₃(g) → SiH₂CH₃* + H*; crystal: Ge; face: (001)-2×1; cover of the other sites: none)", "what_changes": "the site", "here": "at the two atoms of one dimer (bare Ge and bare Ge)"}, {"series": "dissociative adsorption, as the site's atoms change (reaction: SiH₃CH₃(g) → SiH₂CH₃* + H*; crystal: Ge; face: (001)-2×1; cover of the other sites: none; site: the two atoms of one dimer)", "what_changes": "the site's atoms", "here": "at the two atoms of one dimer (bare Ge and bare Ge)"}, {"series": "dissociative adsorption, as the strain changes (reaction: SiH₃CH₃(g) → SiH₂CH₃* + H*; crystal: Ge; face: (001)-2×1; cover of the other sites: none; at the two atoms of one dimer (bare Ge and bare Ge))", "what_changes": "the strain", "here": "none"}, {"series": "dissociative adsorption, as the top layers change (reaction: SiH₃CH₃(g) → SiH₂CH₃* + H*; crystal: Ge; face: (001)-2×1; cover of the other sites: none; site: the two atoms of one dimer)", "what_changes": "the top layers", "here": "the crystal's own, at the two atoms of one dimer (bare Ge and bare Ge)"}], "method": {"slab": "The slab has 7 atomic layers, and was built at the bulk's r²SCAN+rVV10 lattice constants. Its lowest two layers are held, as is the underside's ending of H. The top's reconstruction and cover were chosen, and weren't tested against others. For this record DFT relaxed all but the 64 held atoms of the slab's 144 (Ge₁₁₂H₃₂), in a periodic cell of 16.00 by 16.00 Å at 90° (2.56 nm²) that is 27.5 Å high.", "dft": "Plane-wave PAW DFT in our DFT code, with a cutoff of 510 eV (around which the plane waves fade out), the single k-point (0.25, 0.25), Gaussian smearing of 0.02 eV and a dipole correction. Each gas is one molecule in a box, at the same cutoff. Structures were converged on r²SCAN+rVV10's own forces, to 0.03 eV/Å unless a doubt says otherwise, by our optimiser, in which a learned potential only chooses the next point. Each energy is then a single point with a search for lower electronic states, magnetic ones included. The values in HSE06-D3(BJ), rev-vdW-DF2 and RPBE are such single points on r²SCAN+rVV10's structures, and not those methods' own minima or saddles. RPBE has no dispersion term, so can put a state that dispersion binds, as it does a large adsorbed molecule, far too high.", "search": "Paths were searched with the potential PET-MAD (PET-MAD-S 1.6, learned from r²SCAN without spin), with D3(BJ) added. From 2 choices of reacting atoms it relaxed 242 poses with the bonds half made, tried to climb from 38 of them to saddles, and drove the bonds from 36 other starts, and found 6 paths, repeats included. Some of those tries were on this slab with its other bare atoms of group IV capped by H, since the potential can let them catch the fragments. A saddle from there was only a first guess on the bare slab. 4 of the lowest paths were then tried in DFT. The record gives one that runs downhill from the gas if there is one, and otherwise the lowest, preferring those without side reactions. Each saddle has a negative curvature in DFT, and was followed down on both sides. A lower path, or another reaction altogether, may exist. Any barrier between the gas and the path's start wasn't searched for in DFT.", "zero_point_terms": "They are harmonic, from the vibrations of 14 atoms at and around the reacting bonds, with all the others held. Each is for r²SCAN+rVV10's own states, and needn't suit a method whose value is between others.", "warnings": "The optimiser's points go through the program's interface for dynamics, which can warn of a trajectory's energy whenever the search jumps to an unrelated structure. A real change of electronic state at a given structure shows against its single point, and is then listed as a doubt."}, "known_errors": ["This sort of step missed our check against measurements. Against 3 measured activation energies of hydrides' and HCl's sticking on Si(001) and Ge(001), with zero-point terms added and the lowest of our mechanisms for each, r²SCAN+rVV10 was off by 0.33 eV on average (98% of their mean size), and too low in each. On the same structures the error was 0.26 eV (77%) in HSE06-D3(BJ), 0.21 eV (62%) in rev-vdW-DF2, 0.19 eV (57%) in RPBE. An apparent activation energy of sticking is only a rough measure of the saddle's energy from the gas.", "In 94 random steps of this kind, a second search with two to four times the tries found a path more than 0.1 eV lower, or one with no barrier, in 6, where barriers averaged 1.0 eV. Six slower ones hadn't ended, and neither search can find a mechanism that wasn't among its routes.", "On our structures, mostly of non-metals, VASP's single points repeated 133 of r²SCAN+rVV10's barriers to 0.008 eV on average (1% of their mean size), and 159 reaction energies to 0.012 eV (1%). A finer k-mesh moved such values by under 0.01 eV on average (under 1%), and by 0.17 eV at most.", "Energies are electronic ones, extrapolated to no smearing, with no zero-point, thermal or entropy terms and no spin–orbit coupling. They hold for this slab and coverage, and the slab's size wasn't varied for this case."], "reacting_bonds": {"site_and_mechanism": "SiH₂CH₃ goes to a surface Ge atom and H to the other", "bonds_to_form": ["Si145–Ge12", "H150–Ge11"], "bonds_to_break": ["Si145–H150"]}, "outcome": "One saddle was found on the path.", "values": [{"quantity": "barrier", "definition": "The energy of the saddle less that of the adsorbed complex. The path itself starts 0.04 eV above the latter, and no barrier between those two was calculated.", "eV": {"r²SCAN+rVV10": 0.6, "HSE06-D3(BJ)": 0.72, "rev-vdW-DF2": 0.69, "RPBE": 0.5}, "agreement": "The slab's 3 methods with dispersion span 0.12 eV, or 20% of r²SCAN+rVV10's value.", "zero_point_term_to_add_eV": {"r²SCAN+rVV10": -0.05}}, {"quantity": "saddle's energy from the gas", "definition": "The energy of the saddle less that of the reactants apart. It's negative where the saddle lies below the gas's level.", "eV": {"r²SCAN+rVV10": 0.09, "HSE06-D3(BJ)": 0.08, "rev-vdW-DF2": 0.31, "RPBE": 0.77}, "agreement": "The slab's 3 methods with dispersion agree on the sign, and span 0.23 eV. RPBE, without dispersion, has the same sign as r²SCAN+rVV10.", "zero_point_term_to_add_eV": {"r²SCAN+rVV10": -0.03}}, {"quantity": "reverse barrier", "definition": "The energy of the saddle less that of the path's end.", "eV": {"r²SCAN+rVV10": 1.71, "HSE06-D3(BJ)": 1.77, "rev-vdW-DF2": 1.54, "RPBE": 1.56}, "agreement": "The slab's 3 methods with dispersion span 0.23 eV, or 13% of r²SCAN+rVV10's value.", "zero_point_term_to_add_eV": {"r²SCAN+rVV10": -0.05}}, {"quantity": "largest rise", "definition": "Each method's own largest rise from one state to a later one, between the reactants and the products, among the states that it calculated. In r²SCAN+rVV10 it's from the adsorbed complex to the saddle.", "eV": {"r²SCAN+rVV10": 0.6, "HSE06-D3(BJ)": 0.72, "rev-vdW-DF2": 0.69, "RPBE": 0.77}, "agreement": "The slab's 3 methods with dispersion span 0.12 eV, or 20% of r²SCAN+rVV10's value.", "zero_point_term_to_add_eV": {"r²SCAN+rVV10": -0.05}}, {"quantity": "adsorption energy", "definition": "The energy of the adsorbed complex less that of the reactants apart. It's negative where the gas binds, before it reacts. Only places near the reacting sites were searched.", "eV": {"r²SCAN+rVV10": -0.5, "HSE06-D3(BJ)": -0.64, "rev-vdW-DF2": -0.38, "RPBE": 0.27}, "agreement": "The slab's 3 methods with dispersion agree on the sign, and span 0.26 eV, or 52% of r²SCAN+rVV10's value. RPBE, without dispersion, has the opposite sign to r²SCAN+rVV10.", "zero_point_term_to_add_eV": {"r²SCAN+rVV10": 0.02}}, {"quantity": "reaction energy", "definition": "The energy of the path's end less that of the reactants apart. It's negative where the step releases energy. The product is the minimum in which this path ends, and may not be the lowest.", "eV": {"r²SCAN+rVV10": -1.61, "HSE06-D3(BJ)": -1.69, "rev-vdW-DF2": -1.23, "RPBE": -0.79}, "agreement": "The slab's 3 methods with dispersion agree on the sign, and span 0.46 eV, or 29% of r²SCAN+rVV10's value. RPBE, without dispersion, has the same sign as r²SCAN+rVV10.", "zero_point_term_to_add_eV": {"r²SCAN+rVV10": 0.02}}], "rate_constants": {"about": "log₁₀ of rates in s⁻¹ over one saddle at one site, by harmonic transition-state theory. Each takes its method's energies, and r²SCAN+rVV10's quantum vibrations of the atoms that the zero-point terms cover, with those under 50 cm⁻¹ raised to that. The spread is that of the methods with dispersion. It isn't the whole error, since tunnelling, other paths, anharmonic motion and the other atoms' entropy are left out. None is given where a barrier is too low for the theory, or from a molecule that the method binds by under 3kT. They haven't been checked against measurements, and aren't rates of growth or etching.", "tables": [{"of": "From the gas over the saddle. It's for a free site and an ideal gas at 1 Torr, and holds while adsorbed molecules mostly desorb again. None is given where they would mostly fill the site.", "rates": [{"celsius": 300, "log10_per_second": {"r²SCAN+rVV10": 0.8, "HSE06-D3(BJ)": 0.9, "rev-vdW-DF2": -1.0, "RPBE": -5.1}, "spread_in_decades": 1.9}, {"celsius": 400, "log10_per_second": {"r²SCAN+rVV10": 1.0, "HSE06-D3(BJ)": 1.1, "rev-vdW-DF2": -0.6, "RPBE": -4.0}, "spread_in_decades": 1.7}, {"celsius": 500, "log10_per_second": {"r²SCAN+rVV10": 1.2, "HSE06-D3(BJ)": 1.2, "rev-vdW-DF2": -0.2, "RPBE": -3.2}, "spread_in_decades": 1.4}]}, {"of": "From the adsorbed complex over the saddle. The molecule can desorb instead, so this doesn't rank gases by how readily they react.", "rates": [{"celsius": 300, "log10_per_second": {"r²SCAN+rVV10": 7.3, "HSE06-D3(BJ)": 6.2, "rev-vdW-DF2": 6.5, "RPBE": null}, "spread_in_decades": 1.1}, {"celsius": 400, "log10_per_second": {"r²SCAN+rVV10": 8.0, "HSE06-D3(BJ)": 7.1, "rev-vdW-DF2": 7.3, "RPBE": null}, "spread_in_decades": 0.9}, {"celsius": 500, "log10_per_second": {"r²SCAN+rVV10": 8.6, "HSE06-D3(BJ)": 7.8, "rev-vdW-DF2": 8.0, "RPBE": null}, "spread_in_decades": 0.8}]}, {"of": "Backwards from the path's end over the saddle.", "rates": [{"celsius": 300, "log10_per_second": {"r²SCAN+rVV10": -1.7, "HSE06-D3(BJ)": -2.2, "rev-vdW-DF2": -0.2, "RPBE": -0.4}, "spread_in_decades": 2.0}, {"celsius": 400, "log10_per_second": {"r²SCAN+rVV10": 0.5, "HSE06-D3(BJ)": 0.0, "rev-vdW-DF2": 1.8, "RPBE": 1.6}, "spread_in_decades": 1.8}, {"celsius": 500, "log10_per_second": {"r²SCAN+rVV10": 2.1, "HSE06-D3(BJ)": 1.7, "rev-vdW-DF2": 3.2, "RPBE": 3.1}, "spread_in_decades": 1.5}]}]}, "states": {"about": "All of these are r²SCAN+rVV10's, unless a key names another method. An atom's number is its place in the cell, and a bonded neighbour is any atom within about 1.3 times the sum of the covalent radii, which at a saddle can be a mere contact. Energies count from the surface before the step, with any arriving gas far away. An imaginary wavenumber is from DFT's curvature along a direction that the optimiser's model gave, so its size is a lower limit. Stiff vibrations are the harmonic ones above 1300 cm⁻¹, of the atoms around the reacting bonds alone. Bader's charges are left out where their basins were doubtful, and on a slab with covalent bonds between like atoms, where their signs can mislead. Löwdin's are on another scale, and are too positive by the electrons that their orbitals miss, as their mean shows. A slab's gap and edges are those of the whole thin slab at its k-points, surface states and underside included, so they aren't the material's own. Those points omit Γ, so they can overstate even the slab's gap, and serve only to compare states. Where a molecule has no bound empty level, its LUMO is a state of its box. The dipole is the whole cell's, and is positive where its positive end is on top.", "in_order": [{"state": "the surface before the step", "is": "a minimum", "bonded_neighbours_Å": {"Ge11": "Ge27 2.44, Ge23 2.44, Ge12 2.53", "Ge12": "Ge24 2.53, Ge28 2.53, Ge11 2.53"}, "loewdin_charges_e": {"Ge11": 0.2, "Ge12": -0.09, "mean of all atoms": 0.03}, "gap_eV": {"r²SCAN+rVV10": 0.72, "HSE06-D3(BJ)": 1.07}, "band_edges_from_the_vacuum_eV": {"r²SCAN+rVV10": {"highest_filled": -5.14, "lowest_empty": -4.41}, "HSE06-D3(BJ)": {"highest_filled": -5.23, "lowest_empty": -4.15}}, "dipole_e_Å": -0.1}, {"state": "the arriving gas", "is": "a molecule of SiCH₆", "lengths_Å": {"Si145–H150": 1.48}, "stiff_vibrations_per_cm": [1457, 1458, 2216, 2217, 2221, 3039, 3117, 3118], "bonded_neighbours_Å": {"Si145": "H152 1.48, H151 1.48, H150 1.48, C146 1.87", "H150": "Si145 1.48"}, "loewdin_charges_e": {"Si145": 0.74, "H150": -0.1, "mean of all atoms": 0.04}, "homo_lumo_gap_eV": {"r²SCAN+rVV10": 8.06, "HSE06-D3(BJ)": 8.33}}, {"state": "the adsorbed complex", "is": "a minimum off the path, the lowest that was found with the gas whole, which may lie at another site", "energy_eV": -0.5, "lengths_Å": {"Si145–H150": 1.56, "H150–Ge11": 1.91, "Si145–Ge11": 3.05}, "stiff_vibrations_per_cm": [1441, 1443, 1783, 2235, 2256, 3032, 3109, 3120], "bonded_neighbours_Å": {"Ge11": "H150 1.91, Ge23 2.47, Ge27 2.47, Ge12 2.57", "Si145": "H152 1.48, H151 1.48, H150 1.56, C146 1.85", "H150": "Si145 1.56, Ge11 1.91"}, "loewdin_charges_e": {"Ge11": 0.19, "Si145": 0.81, "H150": -0.08, "mean of all atoms": 0.03}, "gap_eV": {"r²SCAN+rVV10": 0.73, "HSE06-D3(BJ)": 1.08}, "dipole_e_Å": 0.22}, {"state": "the path's start", "is": "a minimum", "energy_eV": -0.46, "lengths_Å": {"Si145–Ge12": 3.89, "H150–Ge11": 1.92, "Si145–H150": 1.54}}, {"state": "the saddle", "is": "a saddle", "energy_eV": 0.09, "lengths_Å": {"Si145–Ge12": 2.73, "H150–Ge11": 1.67, "Si145–H150": 1.8}, "angles_deg": {"H150–Si145–Ge12": 77, "Si145–H150–Ge11": 125}, "imaginary_wavenumber_per_cm": 257, "stiff_vibrations_per_cm": [1438, 1450, 1588, 2121, 2179, 3022, 3093, 3126], "bonded_neighbours_Å": {"Ge11": "H150 1.67, Ge27 2.46, Ge23 2.46, Ge12 2.51", "Ge12": "Ge28 2.48, Ge24 2.49, Ge11 2.51, Si145 2.73", "Si145": "H152 1.49, H151 1.50, H150 1.80, C146 1.87, Ge12 2.73", "H150": "Ge11 1.67, Si145 1.80"}, "loewdin_charges_e": {"Ge11": 0.12, "Ge12": -0.14, "Si145": 0.77, "H150": -0.06, "mean of all atoms": 0.03}, "gap_eV": {"r²SCAN+rVV10": 0.77, "HSE06-D3(BJ)": 1.12}, "dipole_e_Å": 0.11}, {"state": "the path's end", "is": "a minimum", "energy_eV": -1.61, "lengths_Å": {"Si145–Ge12": 2.38, "H150–Ge11": 1.54, "Si145–H150": 4.11}, "stiff_vibrations_per_cm": [1446, 1451, 2035, 2178, 2199, 3024, 3101, 3109], "bonded_neighbours_Å": {"Ge11": "H150 1.54, Ge23 2.46, Ge27 2.46, Ge12 2.51", "Ge12": "Si145 2.38, Ge28 2.46, Ge24 2.46, Ge11 2.51", "Si145": "H151 1.49, H152 1.49, C146 1.87, Ge12 2.38", "H150": "Ge11 1.54"}, "loewdin_charges_e": {"Ge11": 0.09, "Ge12": -0.02, "Si145": 0.64, "H150": -0.02, "mean of all atoms": 0.03}, "gap_eV": {"r²SCAN+rVV10": 0.75, "HSE06-D3(BJ)": 1.1}, "dipole_e_Å": 0.05}]}, "structures": {"about": "Positions in Å of the reacting groups and the atoms that hold them, with the vacuum along +z. The slab is periodic in its plane, so two bonded atoms may be printed a cell apart. The minima and saddles are r²SCAN+rVV10's.", "the path's start": "Ge11 8.93 8.00 15.01; Ge12 11.39 8.01 15.76; Ge23 8.10 5.86 14.10; Ge24 11.90 6.14 14.13; Ge27 8.10 10.13 14.10; Ge28 11.90 9.87 14.12; Si145 8.33 8.17 18.16; C146 9.17 6.66 18.81; H147 8.56 5.77 18.64; H148 10.14 6.51 18.33; H149 9.34 6.76 19.89; H150 7.98 7.96 16.68; H151 7.00 8.41 18.77; H152 9.15 9.40 18.21", "the saddle": "Ge11 8.81 8.00 15.06; Ge12 11.28 8.01 15.53; Ge23 8.09 5.85 14.11; Ge24 11.91 6.07 14.10; Ge27 8.09 10.15 14.10; Ge28 11.91 9.93 14.09; Si145 9.96 8.18 17.91; C146 10.71 6.59 18.55; H147 10.24 5.73 18.06; H148 11.78 6.55 18.36; H149 10.51 6.51 19.63; H150 8.63 8.03 16.72; H151 8.72 8.40 18.72; H152 10.70 9.45 18.11", "the path's end": "Ge11 8.69 8.00 15.29; Ge12 11.20 8.00 15.36; Ge23 8.12 5.91 14.12; Ge24 11.89 6.04 14.03; Ge27 8.12 10.09 14.13; Ge28 11.90 9.97 14.06; Si145 12.26 7.82 17.47; C146 12.15 6.06 18.09; H147 11.11 5.71 18.12; H148 12.71 5.39 17.43; H149 12.57 5.96 19.09; H150 8.22 7.99 16.76; H151 11.63 8.77 18.43; H152 13.69 8.22 17.29"}, "run_times": ["relaxations with the learned potential PET-MAD and D3(BJ) (144 atoms): 27 s on 8 vCPUs (AMD EPYC).", "r²SCAN+rVV10 relaxation in our DFT code, with the learned potential PET-MAD choosing the steps, 5 runs (144 to 152 atoms): 70 to 436 s each on 16 vCPUs (AMD EPYC).", "r²SCAN+rVV10 single point in our DFT code, with a search for lower electronic states, 8 runs (144 to 152 atoms): 153 to 426 s each on 16 vCPUs (AMD EPYC).", "search for the step's paths with the learned potential PET-MAD and D3(BJ), 2 runs (152 to 166 atoms): 5,923 to 9,496 s each on 16 vCPUs (AMD EPYC).", "r²SCAN+rVV10 relaxation of a molecule in our DFT code, with the learned potential PET-MAD choosing the steps (8 atoms): 19 s on 8 vCPUs (AMD EPYC).", "r²SCAN+rVV10 single point of a molecule in our DFT code, with a search for lower electronic states (8 atoms): 18 s on 8 vCPUs (AMD EPYC).", "r²SCAN+rVV10 search for saddles and their ends in our DFT code, with the learned potential PET-MAD choosing the steps (152 atoms): 5,413 s on 16 vCPUs (AMD EPYC).", "rev-vdW-DF2 single point of a molecule in our DFT code, with a search for lower electronic states (8 atoms): 14 s on 8 vCPUs (AMD EPYC).", "RPBE single point of a molecule in our DFT code, with a search for lower electronic states (8 atoms): 9 s on 8 vCPUs (AMD EPYC).", "HSE06-D3(BJ) single point of a molecule in our DFT code, with a search for lower electronic states (8 atoms): 14 s on 8 vCPUs (AMD EPYC).", "rev-vdW-DF2 single point in our DFT code, with a search for lower electronic states (144 atoms): 159 s on 16 vCPUs (AMD EPYC).", "RPBE single point in our DFT code, with a search for lower electronic states (144 atoms): 130 s on 16 vCPUs (AMD EPYC).", "HSE06-D3(BJ) single point in our DFT code, with a search for lower electronic states (144 atoms): 44 s on one H200.", "rev-vdW-DF2 single points on 3 structures in our DFT code, with a search for lower electronic states (152 atoms): 720 s on 16 vCPUs (AMD EPYC).", "RPBE single points on 3 structures in our DFT code, with a search for lower electronic states (152 atoms): 796 s on 16 vCPUs (AMD EPYC).", "HSE06-D3(BJ) single points on 3 structures in our DFT code, with a search for lower electronic states (152 atoms): 136 s on one H200.", "r²SCAN+rVV10 force constants by finite differences in our DFT code, 4 runs (144 to 152 atoms): 1,263 to 5,860 s each on 16 vCPUs (AMD EPYC, Intel Xeon).", "r²SCAN+rVV10 force constants by finite differences in our DFT code (8 atoms): 98 s on 8 vCPUs (AMD EPYC)."]}